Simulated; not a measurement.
{"formula": "La2Ni6ZnGe", "space_group": "C2/m", "property": "plasma frequency and Fermi velocity", "method": {"name": "r²SCAN", "program": "The DFT code and BoltzTraP2 26.3.1", "known_error": "In our tests on 28 metals, its plasma frequencies missed the measured ones by 13% in the median and were mostly too high, most of all in the magnets Fe and FeSn, at 1.7 and 2.6 times the measured."}, "notes": ["BoltzTraP2 interpolated the bands from 7811 irreducible k-points. The sums over the Fermi surface are at 300 K, without spin–orbit coupling. The plasma frequency is Drude's, unscreened. All electrons are taken to have one mean free path λ, which isn't calculated. Correlations that make electrons heavier are left out."], "values": {"plasma_frequency_eV": 2.41, "rms_fermi_velocity_1e5_m_per_s": 2.43, "resistivity_times_mean_free_path_1e-16_ohm_m2": 22.6, "lowest_plasma_frequency_eV": 2.05, "highest_plasma_frequency_eV": 2.69, "resistivity_times_mean_free_path_along_best_axis_1e-16_ohm_m2": 19.2, "resistivity_times_mean_free_path_along_worst_axis_1e-16_ohm_m2": 29.6}, "structure": {"cell": {"a": 11.525, "b": 4.948, "c": 8.064, "beta": 133.44}, "sites": [["La", "4i", 0.2545, 0, 0.8036], ["Ni", "4i", 0.2482, 0, 0.4139], ["Ni", "8j", 0.0216, 0.2447, 0.2786], ["Zn", "2a", 0, 0, 0], ["Ge", "2d", 0, 0.5, 0.5]], "relaxed_in": "r²SCAN", "starting_structure": "a calculated one from the Alexandria database"}, "ground_state": {"method": "r²SCAN", "program": "dft", "energy_above_hull_meV_per_atom": 74, "magnetic_order": "none"}, "notes_on_the_results": {"notes": ["The plasma frequency is 2.69 eV at 18° from a, 2.44 along b and 2.05 at 18° from the normal to the ab plane, with a root mean square of 2.41. On their own k-mesh, these sums have 0.63 states per eV and atom at the Fermi level.", "The resistivity times λ is 19.2 × 10⁻¹⁶ Ω m² at 9° from a, 21.3 along b and 29.6 at 9° from the normal to the ab plane, with a harmonic mean of 22.6."]}, "run_times": {"this_property": ["r²SCAN single point with band energies, 17 runs (10 atoms, 288 k-points): from 12 s (bands at 320 k-points) to 84 s (bands at 1,115 k-points) on 16 vCPUs, summing to 11 min.", "BoltzTraP2, band interpolation and Boltzmann transport, 4 runs (10 atoms, 6 bands): from 6 s (137 irreducible k-points) to 52 s (2,461 irreducible k-points) on 4 vCPUs (AMD EPYC), summing to 75 s.", "BoltzTraP2, band interpolation and Boltzmann transport (10 atoms, 6 bands, 7,811 irreducible k-points): 2.9 min on 32 vCPUs (AMD EPYC).", "Together these used 4.6 vCPU-hours."]}}